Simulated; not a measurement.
{"formula": "Y2Mo3O12", "space_group": "P-42_1m", "property": "electronic permittivity and Born charges", "method": {"name": "HSE06 perturbation theory, with the ions held, on the structure from r²SCAN", "program": "dft", "known_error": "In our tests of HSE06 on 19 crystals without moments, the electronic permittivity was typically 2% from the measured one, and at worst 35% too low."}, "notes": ["The indices and the reflectance, at normal incidence, hold well below the gap and above the vibrations, and the polarisability is by Clausius and Mossotti's relation. A single permittivity is a mean over directions, and the single index and the reflectance follow from the mean electronic permittivity. The principal indices are listed lowest first, and the birefringence is their spread.", "Tensors have x along a and y in the plane of a and b, and a Born tensor is that of the atom at its site's listed position, with a row for each direction of the field. An element's sites are numbered in the structure's order.", "The structure's stability wasn't tested in HSE06.", "The remaining notes are on the crystal's structure and ground state.", "A real form can lie above another if it is made at high pressure or temperature. DFT can also misrank two forms, as r²SCAN puts rutile above anatase, and hcp Co above bcc.", "In a wide-gap oxide of Ti, V, Nb, Ta, Mo or W, the gap in r²SCAN is typically 0 to 15% below the measured edge of absorption, by our tests."], "caution": "The crystal's structure or ground state is in some doubt; see the notes after the results.", "values": {"electronic_permittivity": 3.09, "refractive_index": 1.76, "principal_refractive_indices": [1.744, 1.744, 1.788], "birefringence": 0.044, "reflectance_below_the_gap": 0.076, "electronic_polarisability_Å3_per_formula_unit": 28.1, "electronic_permittivity_tensor": [[3.04, 0, 0], [0, 3.04, 0], [0, 0, 3.2]], "born_charges_e": [{"site": "Y", "mean": 4.87, "tensor": [[4.71, -0.3, -0.16], [-0.3, 4.71, -0.16], [0.2, 0.2, 5.19]]}, {"site": "Mo1", "mean": 4.22, "tensor": [[3.69, -0.68, 0], [0.68, 3.69, 0], [0, 0, 5.29]]}, {"site": "Mo2", "mean": 3.99, "tensor": [[4.04, 0.08, -0.11], [0.08, 4.04, -0.11], [0.11, 0.11, 3.89]]}, {"site": "O1", "mean": -1.69, "tensor": [[-0.73, -0.05, 0.08], [-0.05, -0.73, 0.08], [-0.14, -0.14, -3.63]]}, {"site": "O2", "mean": -2.07, "tensor": [[-2.56, -0.92, -0.51], [-0.92, -2.56, -0.51], [-0.47, -0.47, -1.1]]}, {"site": "O3", "mean": -1.71, "tensor": [[-3.21, 0.68, -0.8], [0.46, -0.92, 0.3], [-0.8, 0.34, -1.01]]}, {"site": "O4", "mean": -1.89, "tensor": [[-1.11, 0.8, -0.76], [0.51, -2.07, 1.3], [-0.67, 1.6, -2.49]]}]}, "measured": ["Measured: refractive index 2.013 (tetragonal, at 667 nm, along c).", "Measured: refractive index 2.031 (tetragonal, at 570 nm, along c)."], "structure": {"cell": {"a": 7.366, "c": 10.569}, "sites": [["Y", "4e", 0.1865, 0.6865, 0.2615], ["Mo", "2a", 0, 0, 0], ["Mo", "4e", 0.2069, 0.7069, 0.6444], ["O", "4e", 0.1946, 0.6946, 0.4789], ["O", "4e", 0.3734, 0.8734, 0.6904], ["O", "8f", 0.0045, 0.225, 0.704], ["O", "8f", 0.0407, 0.8095, 0.0967]], "relaxed_in": "r²SCAN", "starting_structure": "a calculated one from the Materials Project"}, "ground_state": {"method": "r²SCAN", "program": "dft", "energy_above_hull_meV_per_atom": 8, "magnetic_order": "none"}, "notes_on_the_results": {"notes": ["The remaining notes are on the crystal's structure and ground state.", "The crystal lies 8 meV per atom above another structure of this formula, one built by analogy with a form of Sm₂Mo₃O₁₂, in space group C2/c."]}, "run_times": {"this_property": ["HSE06 single point (34 atoms, 4 k-points): 12 s on 16 vCPUs (AMD EPYC).", "HSE06 DFPT permittivity and Born charges with their ground state (34 atoms, 4 k-points, further k-points of its own for the field's response): 82 s on 16 vCPUs (Intel Xeon).", "Together these used 25 vCPU-minutes."]}}